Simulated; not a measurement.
{"material": "amorphous As₂₃Se₆₆Te₁₁", "family": "selector and phase-change alloys", "design": {"base": "Se", "second": "As", "second_percent": 23, "third": "Te", "third_percent": 11, "fourth": null, "fourth_percent": 0}, "nominal_atomic_percent": {"As": 23.0, "Se": 66.0, "Te": 11.0}, "method": "One cell of this glass, which learned potentials quenched from the melt and DFT then relaxed. One cell's values scatter about the glass's. The melts were cooled under a load, which was chosen to bring six trial glasses near their measured densities. So fast a quench leaves more disorder than a real glass has, and the composition may really crystallise or unmix. VASP then calculated the cells in r²SCAN+rVV10 at one k-point, without spin. A cell counts as relaxed if no force is over 0.15 eV/Å. A learned potential proposes how the ions follow a strain or a field, and directions in which it slides are pinned. That can leave one cell's modulus a fifth too high. The moduli are Voigt's averages, an upper bound. Neighbours are counted within 0.4 Å of the sum of their covalent radii but not across four-membered rings, and their means are over the atoms. The mean bond length averages each kind of bond's median. The formation energy is from the elements' crystals and molecules, whose runs had their own cutoff and k-meshes, with no correction. The electrons' responses are plain r²SCAN's. The spectrum is of independent electrons on a finer mesh, with the empty bands raised by HSE06's shift. Tauc's line is fitted where α is 100,000 to 400,000 per cm. The index is at 1550 nm, from that spectrum alone. The index leaves out the defects' absorption, below the Tauc gap or under 0.25 eV in r²SCAN. A nearly gapless cell's index can be a fifth from the others'.", "check_against_measurements": {"summary": "Against measurements on chalcogenide films and glasses, this method's mean error, and its root-mean-square error in a change, were: density 3% low and 4% (32 cases, and 1 with no value); Young's modulus 14% low and 20% (32 cases); index 7% high and 11% (18 cases); dielectric constant κ 4% high and 24% (8 cases, and 2 with no value); Tauc gap 22% low and 29% (27 cases). Over amorphous materials of all sorts, they were 1% high and 2% for 50 bond lengths, and 1% high and 13% for 53 coordination numbers. Between like materials the Tauc gap did no better than predicting no change. There were too few cases to judge dielectric constant κ. No formation energy or thermal conductivity was compared.", "properties": {"density": {"bar": "met", "least_change_taken_as_resolved": "10%"}, "Young's modulus": {"bar": "missed, with an error in a change of 20%, against a bar of 13% and 44% for predicting no change", "least_change_taken_as_resolved": "22%"}, "refractive index": {"bar": "missed, with an error in a change of 11%, against a bar of 3.5% and 22% for predicting no change", "least_change_taken_as_resolved": "13%"}, "mean bond length": {"bar": "missed, with an error in a change of 2.7% among films, against a bar of 2% and 22% for predicting no change", "least_change_taken_as_resolved": "4%"}, "mean coordination number": {"bar": "missed, with an error in a change of 13% (15% among films), against a bar of 10% and 69% for predicting no change", "least_change_taken_as_resolved": "17%"}}, "failed": {"Tauc gap, between like materials": "an error in a change of 29%, against a bar of 9% and 24% for predicting no change"}}, "atoms_in_the_cell": {"As": 24, "Se": 68, "Te": 11}, "density_g_per_cm3": 4.723, "youngs_modulus_gpa": 20.531, "mean_coordination": 2.33, "mean_bond_length_angstrom": 2.471, "formation_energy_ev_per_atom": 0.03, "bulk_modulus_gpa": 15.838, "shear_modulus_gpa": 7.995, "failures": [], "structure_from_the_learned_potential": {"cubic_cell_side_angstrom": 14.61, "positions_angstrom": {"As": [[9.827, 11.005, 13.974], [1.976, 12.2, 12.763], [11.303, 5.291, 12.917], [5.586, 5.685, 2.481], [11.098, 0.705, 4.514], [12.029, 6.433, 9.762], [1.392, 10.841, 6.41], [8.781, 1.717, 13.361], [7.427, 0.362, 4.995], [2.063, 3.507, 13.553], [14.571, 9.981, 2.085], [3.126, 6.883, 4.701], [10.658, 9.011, 5.114], [1.913, 3.18, 10.033], [12.197, 7.024, 1.522], [12.167, 13.173, 1.724], [9.383, 9.935, 8.48], [12.59, 2.222, 7.383], [9.184, 9.046, 2.142], [6.176, 11.711, 5.578], [6.622, 12.1, 9.052], [5.158, 0.614, 13.862], [2.612, 14.207, 5.826], [7.057, 3.231, 7.28]], "Se": [[10.969, 3.802, 8.111], [5.695, 6.462, 12.594], [13.197, 1.407, 13.643], [9.257, 13.858, 3.887], [13.256, 8.579, 7.385], [11.045, 10.324, 3.031], [8.766, 3.905, 14.445], [8.465, 13.295, 8.087], [12.316, 8.956, 9.566], [2.361, 8.944, 13.95], [1.107, 8.103, 4.567], [11.131, 0.342, 6.89], [12.955, 13.842, 4.072], [14.04, 8.24, 0.528], [10.669, 7.237, 14.222], [3.636, 6.109, 11.561], [3.627, 7.002, 2.332], [10.534, 13.245, 13.935], [6.145, 9.027, 0.301], [12.825, 0.885, 1.299], [11.588, 12.712, 10.118], [10.08, 10.973, 6.373], [9.39, 5.621, 2.983], [9.73, 7.602, 7.675], [5.11, 4.282, 6.327], [7.638, 6.629, 7.178], [5.25, 4.174, 0.567], [6.978, 9.848, 8.201], [6.9, 2.181, 3.442], [14.185, 12.138, 0.863], [8.469, 8.322, 4.319], [13.293, 1.413, 9.591], [0.424, 11.28, 11.137], [5.822, 13.486, 3.984], [2.585, 1.351, 8.794], [0.677, 5.307, 14.16], [11.859, 9.932, 12.778], [7.371, 0.189, 0.051], [1.504, 1.802, 6.132], [1.72, 13.233, 3.798], [3.136, 13.665, 11.19], [2.816, 7.757, 8.07], [4.105, 4.234, 10.152], [7.21, 5.054, 8.877], [11.406, 0.386, 10.528], [13.319, 6.053, 11.753], [10.202, 3.761, 1.76], [4.401, 10.474, 4.479], [0.902, 1.377, 13.28], [5.317, 13.63, 12.032], [13.563, 10.755, 6.652], [12.245, 3.734, 4.486], [1.075, 4.627, 3.506], [7.303, 2.711, 11.85], [2.301, 10.043, 1.437], [4.766, 8.446, 5.629], [1.121, 13.055, 7.339], [4.175, 13.488, 0.631], [4.921, 12.613, 7.435], [7.14, 7.057, 1.14], [6.438, 7.986, 10.829], [3.173, 3.188, 1.122], [8.226, 11.2, 12.211], [3.617, 10.437, 12.678], [2.345, 9.995, 8.485], [5.896, 1.64, 8.66], [0.856, 4.494, 8.226], [9.949, 5.97, 10.864]], "Te": [[0.964, 6.634, 9.533], [13.844, 5.918, 4.815], [12.881, 12.224, 12.323], [13.012, 4.548, 0.755], [0.389, 2.172, 3.755], [4.617, 2.517, 4.523], [8.042, 0.811, 9.756], [8.724, 8.709, 11.572], [10.176, 4.653, 5.617], [2.683, 0.412, 2.175], [7.322, 10.897, 1.666]]}}, "structure_relaxed_by_dft": {"cubic_cell_side_angstrom": 14.445, "positions_angstrom": {"As": [[9.824, 10.859, 13.965], [2.036, 11.991, 12.488], [11.189, 5.26, 12.858], [5.571, 5.618, 2.385], [11.022, 0.816, 4.59], [11.58, 6.223, 9.547], [1.076, 10.747, 6.044], [8.697, 1.812, 13.119], [7.498, 0.417, 4.968], [2.063, 3.359, 13.267], [0.048, 9.93, 2.04], [3.169, 6.793, 4.569], [10.65, 8.83, 5.139], [2.035, 3.077, 9.693], [12.256, 6.871, 1.68], [12.02, 12.904, 1.447], [9.141, 9.912, 8.356], [12.274, 2.227, 7.451], [9.101, 9.098, 2.049], [5.92, 11.659, 5.72], [6.476, 11.965, 9.151], [5.1, 0.765, 13.614], [2.575, 13.948, 5.754], [7.049, 3.478, 7.212]], "Se": [[10.561, 3.687, 8.184], [5.506, 6.365, 12.625], [12.958, 1.536, 13.539], [9.273, 13.787, 3.74], [13.443, 8.41, 7.66], [11.074, 10.109, 3.051], [8.754, 3.938, 14.342], [8.32, 13.03, 8.033], [12.155, 8.749, 9.622], [2.485, 8.813, 13.818], [1.166, 8.077, 4.554], [10.909, 0.294, 6.945], [13.02, 14.05, 4.118], [14.179, 7.947, 0.697], [10.692, 7.211, 14.234], [3.508, 6.068, 11.468], [3.597, 6.876, 2.164], [10.567, 13.135, 13.869], [6.013, 9.035, 0.4], [12.799, 0.736, 1.372], [11.387, 12.491, 9.964], [9.621, 10.784, 6.114], [9.351, 5.691, 3.022], [9.552, 7.573, 7.675], [5.036, 4.342, 6.256], [7.396, 6.793, 7.083], [5.227, 4.003, 0.537], [6.727, 9.711, 8.265], [6.832, 2.167, 3.371], [14.104, 11.931, 0.638], [8.556, 7.914, 4.148], [13.091, 1.419, 9.606], [0.485, 11.002, 10.847], [5.797, 13.416, 4.066], [3.121, 1.374, 8.504], [0.543, 5.078, 13.735], [11.79, 9.744, 12.806], [7.325, 0.245, 14.375], [1.538, 1.773, 5.981], [1.803, 12.931, 3.69], [3.125, 13.516, 10.935], [2.823, 7.601, 7.89], [4.014, 4.463, 9.764], [7.001, 5.293, 8.846], [11.289, 0.311, 10.576], [13.085, 5.61, 11.347], [10.172, 3.517, 1.748], [4.137, 10.457, 4.561], [0.777, 1.276, 13.006], [5.295, 13.579, 11.829], [13.116, 10.427, 6.381], [12.097, 3.781, 4.501], [1.036, 4.662, 3.503], [7.16, 2.741, 11.611], [2.404, 10.014, 1.426], [4.897, 8.359, 5.354], [1.021, 12.882, 7.243], [4.071, 13.495, 0.534], [4.708, 12.556, 7.633], [7.109, 7.047, 0.986], [6.273, 7.958, 10.908], [3.071, 3.19, 1.08], [8.183, 11.125, 12.271], [3.697, 10.261, 12.437], [2.224, 9.822, 8.04], [6.009, 1.586, 8.32], [0.754, 4.306, 7.948], [9.651, 5.764, 10.983]], "Te": [[0.858, 6.458, 9.254], [13.726, 5.942, 4.844], [12.872, 11.985, 12.04], [12.856, 4.338, 0.871], [0.122, 2.113, 3.841], [4.553, 2.542, 4.42], [8.005, 0.782, 9.662], [8.627, 8.596, 11.585], [9.894, 4.67, 5.551], [2.621, 0.48, 2.196], [7.075, 10.798, 2.002]]}}, "run_times": ["melt and quench on a learned NEP in LAMMPS, and an anneal on PET-MAD-S 1.6, 6 runs (97 to 103 atoms): 967 to 1,170 s each on 4 vCPUs (AMD EPYC).", "r²SCAN+rVV10 relaxation in VASP, 6 runs (97 to 103 atoms): 521 to 3,585 s each on 16 vCPUs (AMD EPYC, Intel Xeon).", "r²SCAN response to a field in VASP, 4 runs (97 to 103 atoms): 1,386 to 2,740 s each on 16 vCPUs (AMD EPYC, Intel Xeon).", "r²SCAN+rVV10 force constants in VASP, with no result: 264 s on 16 vCPUs (AMD EPYC).", "r²SCAN+rVV10 elastic constants in VASP, 6 runs (97 to 103 atoms): 690 to 1,752 s each on 16 vCPUs (AMD EPYC, Intel Xeon).", "HSE06 levels in VASP, 4 runs (97 to 103 atoms): 193 to 280 s each on 16 vCPUs (AMD EPYC, Intel Xeon).", "r²SCAN optical spectrum in VASP, 4 runs (97 to 103 atoms): 451 to 831 s each on 16 vCPUs (AMD EPYC, Intel Xeon).", "r²SCAN+rVV10 force constants in VASP, 2 runs (103 atoms): 629 to 776 s each on 16 vCPUs (AMD EPYC)."]}